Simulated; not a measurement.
{"property": "capture of carriers at a defect's level", "host": "monoclinic HfO₂", "formula": "HfO2", "space_group": "P2_1/c", "defect": "C on a site of O next to an interstitial Li", "symbol": "C_O–Li_i", "level": "(+3/+2)", "lies_on": "site 2 of O's 2 kinds (3 Hf at a mean 2.08 Å in the crystal)", "method": "Every value is calculated by DFT, and not measured, in our plane-wave PAW DFT code. Each is under its method's name: the screened hybrid HSE06; DD-r²SCAN, which is r²SCAN with a share of 1/ε∞ = 0.22 of unscreened exact exchange; the middle-range hybrid HISS; or plain r²SCAN, whose gap is too narrow. The cell has 144 sites, on r²SCAN's lattice, with one mean-value k-point and smooth cutoffs centred on 510 eV (HSE06 and HISS) and 540 eV (DD-r²SCAN and r²SCAN). Each charge's start came from a search of many sites, shapes and spins in r²SCAN and HSE06, on an earlier build. HSE06 relaxed those starts. To find two states that a downhill path joins, one charge's structure is then given the other charge and relaxed. Each method relaxed both states at those spins, and followed each along the line through the minima, with closed shells kept unpolarised. Lower electronic states were searched for at both minima's structures, and not at the other points. The points take a looser SCF tolerance than the default, which moved a test's energy by under 0.2 meV. Where the carrier leaves its orbital on the defect, the difference of the two curves is extended as a straight line. Levels have Kumagai and Oba's correction (Phys. Rev. B 89, 195205), and count from that method's own band edges. The ions beyond the cell are added, as a second vibration that a point charge displaces, to the relaxation energies, Huang–Rhys factors, light, barriers and cross-sections. Cross-sections follow Alkauskas, Yan and Van de Walle (Phys. Rev. B 90, 075202), on each method's anharmonic curves. All take HSE06's electron–phonon coupling with the bands within 26 meV of the edge, uncorrected for the cell's charge, and a point charge's Sommerfeld factor at HSE06's harmonic mean mass. That analysis is by our own code. There is no spin–orbit coupling, dispersion term, vibrational entropy or narrowing of the gap by vibrations.", "lab_check": {"result": "This kind missed most of the marks that were set before it was compared with measurements. Only its levels passed. The figures are HSE06's, mostly for Si, Ge and GaN, and no gate oxide or silicon nitride was checked.", "levels": "Passed in HSE06 and DD-r²SCAN, and missed in the other two. 55 of 57 were found, and missed by 0.13 eV on average (10% of the gap), and by up to 0.67. DD-r²SCAN's missed by 0.13, HISS's by 0.18 and r²SCAN's by 0.28. Differences within a host missed by 0.14 eV, which is 90% of their mean size, though those over 0.2 eV had the right sign in 93% of pairs. The only three in oxides (Ga₂O₃ and ZnO) were all about 0.4 eV too shallow (34 to 71% of their depth). HSE06's gaps of GaN and AlN are 8% too narrow, and the other hybrids' 5 to 16% too wide. Oxides' gaps may be further off.", "relaxation_energies": "Missed. 20 were too large by 0.17 eV on average (53% of the measured mean), as an offset and not a factor, and the other hybrids' were larger still. In GaN about 0.07 eV of that comes from how the measured ones are defined. Changes within a host were good to 28%, and those over 0.1 eV had the right sign in 96% of pairs. Ten phonon energies were 37% too low, largely as they leave out the ions beyond the cell.", "light": "Missed. All 16 energies were too low, by 0.45 eV on average (17%; DD-r²SCAN's missed by 12% and HISS's by 11%) and by up to 1.3 in ZnO, though changes over 0.2 eV within a host all had the right sign. Ten widths in GaN were within 11% on average, but their order was unreliable.", "cross_sections": "Missed badly. 30 of 44 got a value. The 16 that release under three times their relaxation energy were off by a median factor of 10, and by up to 10⁵. The other 14 were off by a median factor of about 6,000, and by up to 10¹⁰ or more, nearly all too low, as were all 7 at attractive centres.", "barriers": "Missed. The cross-sections' own had a value for only 11, which missed by 0.02 eV on average, or as much as their size. Of the 16 classical barriers on the curves, 8 were under 0.1 eV, and the rest were 0.12 to 2.3 eV. So a high barrier or a small cross-section here doesn't show that the real capture is slow."}, "known_error": "A random sample, of 69 levels of 25 defects, was repeated in HSE06 in a cell about twice as large, at one k-point. In gaps over 2 eV the levels moved by 0.3% of the gap on average, the relaxation energies by 1.5% of their mean and the barriers by 5% of theirs. In narrower gaps those were 1.3%, 7% and 27%, the last mostly in a few cases. Cross-sections typically moved under twofold, but at worst by over 10⁵ (in Ge). By the later, fuller set of those repeats, about one in nine distances between the minima, and one in seven Huang–Rhys factors, moved by 10% or more. Searching 26 crossings in all coordinates changed their barriers by about 20% of their mean, and lowered 5 by over 0.1 eV. In a small cell, VASP's HSE06 repeated 172 sums of the two relaxation energies to 0.3% of their mean in the wider gaps, and to 0.5% in the narrower. In one more it ended in another electronic state, and was 55% higher. A barrier that rests on an extended curve is rough. Searching 61 defects again, with three times the random moves, found a lower state at 7 of their 183 stable charges (4%).", "definitions": "Q is the mass-weighted distance along the straight line from the higher charge's minimum (x = 0) to the lower's (x = 1). A charge's relaxation energy is its energy at the other's structure above its own minimum. Its phonon energy is from the cell's curvature along Q about that minimum, and its Huang–Rhys factor counts the phonons in its relaxation. A barrier on the curves is the least classical energy at which the two states meet, with the carrier at its band's edge. Tunnelling or a crossing off the line can make a real activation energy far lower, and a repulsive centre's field adds to it. Marcus's is (released − λ)²/4λ, for the mean relaxation energy λ, where the two are within twofold. A capture is inverted if it releases more than the final charge's relaxation energy. Light's energies are vertical ones, between the level and that band's edge. They're given where they lie in the gap and both charges keep the carrier on the defect, and don't show that it glows. A width is at half height, for a Gaussian. It takes one vibration along the line for all those in the cell, and so is narrower than they would give wherever soft and stiff ones both take part. A cross-section is for direct capture by many phonons alone, into one final structure, and is the coefficient over √(3kT/m), with the density-of-states mass. It leaves out capture through excited or hydrogen-like states, other vibrations, Auger capture and light, so a real one can be far larger. The carrier is taken to be in its band, though many oxides trap holes by themselves. A host's atom between the sites, with an empty site beside it, has sometimes just swung aside by about 1 Å, with its bonds whole. A small v is a vacancy.", "notes_with_values_in_HSE06_unless_they_name_another_method": ["In this host HSE06 traps a hole with no defect, about 0.11 eV from its band's edge. So a defect binds one only by as much as its level is deeper than that.", "Some of these results are doubtful; see the notes after them."], "band_gap_eV": {"HSE06": 5.72, "DD-r²SCAN": 6.58, "HISS": 6.58, "r²SCAN": 4.59}, "level_above_valence_band_eV": {"HSE06": 2.38, "DD-r²SCAN": 2.72, "HISS": 2.89, "r²SCAN": 1.56}, "distance_between_the_minima_u½Å": {"HSE06": 2.78, "DD-r²SCAN": 2.8, "HISS": 2.81, "r²SCAN": 2.77}, "longest_move_of_an_atom_Å": {"HSE06": 0.29, "DD-r²SCAN": 0.3, "HISS": 0.3, "r²SCAN": 0.3}, "part_of_each_relaxation_energy_from_ions_beyond_the_cell_eV": 0.28, "states": [{"charge": 3, "net_spin_μB": 0, "structure_in_HSE06": "One C lies 0.97 Å from a 3-fold site of O, with 1 O at 1.29 Å, 3 Hf at 2.31 to 2.71 Å and 1 Li at 2.42 Å. One Li lies between the sites, with 5 O at 1.79 to 2.28 Å, 1 C at 2.42 Å and 4 Hf at 2.58 to 2.79 Å. Those two atoms are 2.42 Å apart. Of the host's other atoms, these have drawn apart: O–Hf from 2.14 to 2.83 Å.", "relaxation_energy_eV": {"HSE06": 1.32, "DD-r²SCAN": 1.38, "HISS": 1.44, "r²SCAN": 1.22}, "phonon_energy_meV": {"HSE06": 35, "DD-r²SCAN": 36, "HISS": 36, "r²SCAN": 34}, "Huang_Rhys_factor": {"HSE06": 33.0, "DD-r²SCAN": 34.0, "HISS": 35.0, "r²SCAN": 31.0}}, {"charge": 2, "net_spin_μB": 1, "structure_in_HSE06": "One C lies 0.78 Å from a 3-fold site of O, with 1 O at 1.41 Å, 3 Hf at 2.27 to 2.42 Å and 1 Li at 2.28 Å. One Li lies between the sites, with 5 O at 1.81 to 2.32 Å, 1 C at 2.28 Å and 3 Hf at 2.64 to 2.66 Å. Those two atoms are 2.28 Å apart. Of the host's other atoms, these have drawn apart: O–Hf from 2.14 to 2.82 Å.", "relaxation_energy_eV": {"HSE06": 1.37, "DD-r²SCAN": 1.42, "HISS": 1.47, "r²SCAN": 1.29}, "phonon_energy_meV": {"HSE06": 35, "DD-r²SCAN": 35, "HISS": 36, "r²SCAN": 33}, "Huang_Rhys_factor": {"HSE06": 35.0, "DD-r²SCAN": 36.0, "HISS": 36.0, "r²SCAN": 34.0}}], "electron_capture": {"reaction": "C_O–Li_i(+3) + e⁻ → C_O–Li_i(+2)", "centre": "attractive", "energy_released_eV": {"HSE06": 3.34, "DD-r²SCAN": 3.86, "HISS": 3.69, "r²SCAN": 3.02}, "barrier_rests_on_an_extended_curve_in": "DD-r²SCAN and HISS", "Marcus's_barrier_eV": {"HSE06": 0.74, "DD-r²SCAN": 1.08, "HISS": 0.86, "r²SCAN": 0.62}, "emitted_light_eV": {"HSE06": 1.97, "DD-r²SCAN": 2.44, "HISS": 2.22, "r²SCAN": 1.73}, "its_width_at_0_K_eV": {"HSE06": 0.58, "DD-r²SCAN": 0.59, "HISS": 0.6, "r²SCAN": 0.56}, "absorbed_light_that_frees_the_carrier_eV": {"HSE06": 4.66, "DD-r²SCAN": 5.24, "HISS": 5.13, "r²SCAN": 4.24}, "doubts_on_the_cross_section": "An attractive centre often captures much faster through its hydrogen-like states.", "direct_multiphonon_cross_section_at_300_K_cm²": {"HSE06": 1.8e-22, "DD-r²SCAN": "under 1e-24", "HISS": 6.7e-24, "r²SCAN": 3.8e-21}, "in_HSE06": {"coupling_eV_per_u½Å": 0.0036, "coupling_taken_at": "C_O–Li_i(+2)", "Sommerfeld_factor_at_300_K": 31.0, "coefficient_at_300_K_cm³_per_s": 1.6e-15, "cross_section_cm²": {"150 K": 1.6e-23, "450 K": 2.3e-21}, "its_activation_energy_near_300_K_eV": 0.14}}, "hole_capture": {"reaction": "C_O–Li_i(+2) + h⁺ → C_O–Li_i(+3)", "centre": "repulsive", "energy_released_eV": {"HSE06": 2.38, "DD-r²SCAN": 2.72, "HISS": 2.89, "r²SCAN": 1.56}, "barrier_on_the_curves_eV": {"r²SCAN": 0.03}, "Marcus's_barrier_eV": {"HSE06": 0.2, "DD-r²SCAN": 0.31, "HISS": 0.35, "r²SCAN": 0.02}, "emitted_light_eV": {"HSE06": 1.06, "DD-r²SCAN": 1.34, "HISS": 1.45, "r²SCAN": 0.35}, "its_width_at_0_K_eV": {"HSE06": 0.55, "DD-r²SCAN": 0.57, "HISS": 0.58}, "absorbed_light_that_frees_the_carrier_eV": {"HSE06": 3.75, "DD-r²SCAN": 4.14, "HISS": 4.36, "r²SCAN": 2.85}, "doubts_on_the_cross_section": "The coupling along the line is very weak, as it is where symmetry forbids it, so other vibrations, or a band just past the edge, may carry the capture. A point charge overstates the repulsion of so heavy or weakly screened a carrier.", "direct_multiphonon_cross_section_at_300_K_cm²": {"HSE06": "under 1e-24", "DD-r²SCAN": "under 1e-24", "HISS": "under 1e-24", "r²SCAN": 3.8e-24}, "in_HSE06": {"coupling_eV_per_u½Å": 0.0002, "coupling_taken_at": "C_O–Li_i(+3)", "Sommerfeld_factor_at_300_K": 6.9e-06}}, "agreement_between_methods": {"the_level_lies": {"in the gap's lower half": "HSE06, DD-r²SCAN, HISS and r²SCAN"}, "the_lower_barrier_on_the_curves_is": {"the hole's": "HSE06, DD-r²SCAN, HISS and r²SCAN"}, "the_electron's_capture_is": {"inverted": "HSE06, DD-r²SCAN, HISS and r²SCAN"}, "the_hole's_capture_is": {"inverted": "HSE06, DD-r²SCAN, HISS and r²SCAN"}, "range_of_λ_among_the_hybrids_as_percent_of_its_mean": 8}, "atoms_in_HSE06": {"orbital_that_takes_the_carrier": "By Löwdin's projections at x = 0.5 and one k-point, which can make like atoms differ, it has 53% on C1 (mostly p), 13% on O1 (mostly p) and 9% on Hf5 (mostly d), and 1% on the half of the atoms that is furthest from the defect.", "bonds_and_near_distances_that_change_most_Å_from_+3_to_+2": ["O5–Li1 2.012 → 2.319", "Hf5–C1 2.710 → 2.416", "Hf6–C1 3.022 → 3.268", "Hf4–Li1 2.699 → 2.894", "O1–Li1 2.277 → 2.107", "C1–Li1 2.423 → 2.284"], "columns": "atom | place at x = 0, in Å from the defect's middle | move to x = 1, in Å | moments at x = 0 and 1, in μB | Bader charges likewise", "nearest_atoms": ["Li1 | -0.65 -0.07 -1.02 | 0.17 0.01 0.24 | 0.00 0.01 | 0.87 0.87", "C1 | 0.65 0.07 1.02 | -0.07 -0.05 0.22 | 0.00 0.50 | -0.01 -0.57", "O1 | 0.17 1.21 0.68 | -0.02 0.04 0.06 | 0.00 0.13 | -1.32 -1.29", "O2 | 0.21 1.20 -1.95 | -0.01 -0.04 0.02 | 0.00 0.00 | -1.41 -1.41", "O3 | 0.65 -1.34 -0.92 | 0.07 -0.10 -0.12 | 0.00 0.04 | -1.37 -1.40", "O4 | -2.06 -0.96 0.01 | 0.02 0.02 -0.01 | 0.00 0.01 | -1.44 -1.45", "O5 | -1.59 -1.00 -2.53 | -0.01 -0.02 -0.03 | 0.00 0.00 | -1.44 -1.43", "Hf1 | 1.53 -2.06 0.89 | -0.03 0.03 -0.01 | 0.00 0.04 | 2.72 2.69", "Hf2 | -1.64 0.44 1.54 | 0.01 0.03 0.03 | 0.00 0.03 | 2.64 2.62", "O6 | -2.33 1.56 -0.20 | -0.04 0.01 0.02 | 0.00 0.00 | -1.43 -1.43", "O7 | 2.11 1.64 2.40 | 0.06 0.04 0.02 | 0.00 0.03 | -1.39 -1.39", "Hf3 | -1.02 -2.62 -1.21 | 0.02 0.01 -0.03 | 0.00 0.00 | 2.75 2.75", "O8 | 2.46 -1.03 2.59 | 0.08 -0.02 0.00 | 0.00 0.03 | -1.40 -1.40", "Hf4 | -3.27 0.07 -1.66 | 0.04 0.00 0.00 | 0.00 0.00 | 2.76 2.76", "Hf5 | 1.07 0.13 3.69 | -0.03 0.00 -0.09 | 0.00 0.11 | 2.74 2.71", "Hf6 | 2.00 0.10 -1.68 | 0.01 -0.02 -0.01 | 0.00 0.00 | 2.78 2.77"]}, "curves_in_HSE06": {"columns": "x | Q in u½Å | the cell's energy in eV above its own minimum, of C_O–Li_i(+3) | of C_O–Li_i(+2). Brackets mark a point that the curve leaves out, as one charge's electrons are changing their state there or before it, and a dash one that wasn't obtained.", "points": ["-1.43 | -3.98 | 2.617 | –", "-1.07 | -2.98 | 1.415 | (4.341)", "-0.72 | -1.99 | 0.613 | 3.171", "-0.36 | -1.00 | 0.149 | 1.996", "0.00 | 0.00 | 0.000 | 1.083", "0.25 | 0.69 | 0.068 | 0.611", "0.50 | 1.39 | 0.268 | 0.273", "0.75 | 2.08 | 0.592 | 0.069", "1.00 | 2.78 | 1.035 | 0.000", "1.36 | 3.77 | 1.863 | 0.144", "1.73 | 4.80 | 2.938 | 0.609", "2.09 | 5.81 | (4.233) | 1.415", "2.46 | 6.83 | – | 2.623"]}, "host_crystal": {"primitive_cell_Å": ["5.1136 0.0000 -0.0068", "0.0000 5.1816 0.0000", "-0.8647 0.0000 5.2237"], "supercell_matrix": [[-1, 2, -1], [1, 2, 1], [2, -1, -1]], "nearest_image_Å": 12.4, "means_over_directions_in_r²SCAN": {"optical_permittivity": 4.55, "static_permittivity": 17.6, "mean_longitudinal_optical_phonon_meV": 83}, "masses_of_one_band_and_valley_in_HSE06": {"electron": {"density_of_states": 1.6, "harmonic_mean": 1.3}, "hole": {"density_of_states": 3.1, "harmonic_mean": 2.7}}}, "notes_on_the_results": {"notes_with_values_in_HSE06_unless_they_name_another_method": ["This C_O–Li_i(+3) lies 0.25 eV above the lowest that was found at that charge, and so is metastable. The level between the two charges' lowest states is at 2.63 eV from the valence band's edge.", "C_O–Li_i(+3) is never the lowest charge (a negative U), by at least 0.05 eV: +5 and +1 are equal at 2.63 eV from the valence band's edge, though their lowest states and its own aren't all on one kind of site.", "At its own structure C_O–Li_i(+3) has a lower electronic state than the one whose values are given: by 0.05 eV in DD-r²SCAN (net spin 0 μB), 0.02 eV in HISS (net spin 0 μB) and 0.03 eV in r²SCAN (net spin 0 μB).", "At the other charge's structure C_O–Li_i(+3) has a lower electronic state than the one whose values are given: by 0.37 eV in HSE06 (net spin 2 μB), 0.56 eV in DD-r²SCAN (net spin 2 μB), 0.54 eV in HISS (net spin 2 μB) and 0.40 eV in r²SCAN (net spin 2 μB).", "C_O–Li_i(+2) is never the lowest charge (a negative U), by at least 0.05 eV: +5 and +1 are equal at 2.63 eV from the valence band's edge, though their lowest states and its own aren't all on one kind of site.", "In the search for starts this pair at +3 lay above its separated parts at every Fermi level, so there it isn't bound, and would last only while they can't move."]}, "run_times": ["HSE06 relaxation and search for lower electronic states in our DFT code, 4 runs (145 atoms): 31 to 110 s each on one H100.", "HSE06 in our DFT code: both charges' relaxations, the points of both curves, and the searches for lower electronic states (145 atoms): 312 s on one H100.", "HSE06 relaxation of the perfect supercell, and band edges in the primitive cell, in our DFT code (144 atoms): 19 s on one H200.", "HSE06 electron–phonon couplings with the band edges in our DFT code (145 atoms): 175 s on one H100.", "DD-r²SCAN in our DFT code: both charges' relaxations, the points of both curves, and the searches for lower electronic states (145 atoms): 665 s on one H100.", "DD-r²SCAN relaxation of the perfect supercell, and band edges in the primitive cell, in our DFT code (144 atoms): 17 s on one H200.", "HISS in our DFT code: both charges' relaxations, the points of both curves, and the searches for lower electronic states (145 atoms): 561 s on one H100.", "HISS relaxation of the perfect supercell, and band edges in the primitive cell, in our DFT code (144 atoms): 49 s on one H200.", "r²SCAN in our DFT code: both charges' relaxations, the points of both curves, and the searches for lower electronic states (145 atoms): 2,815 s on 32 vCPUs (AMD EPYC 9755).", "r²SCAN relaxation of the perfect supercell, and band edges in the primitive cell, in our DFT code (144 atoms): 20 s on 32 vCPUs (AMD EPYC)."]}